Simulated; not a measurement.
{"formula": "SrNiSi2O6", "space_group": "C2/c", "property": "Raman spectrum", "method": {"name": "harmonic modes at Γ, from force constants by displacements in r²SCAN+U, and Raman tensors by perturbation theory in PBEsol, with Placzek's formula for a powder's areas at 532 nm and 300 K, off resonance", "program": "The DFT code, with our own scripts for the modes, their symmetries and their areas", "known_error": "In our tests on 11 magnets with a gap, ten of them with a U, half of 62 measured Raman lines were met within 1.2%, and nine in ten within 3.8%."}, "notes": ["Strongest means of largest area. Widths aren't calculated, and a narrow line may stand taller.", "At third order the DFT code takes a magnet only in a GGA without a U, whose gap is usually far too narrow, and the response may then be several times too large. So the lines' areas, the permittivity and any longitudinal frequency are unsettled, and nothing that rests on them counts as a value.", "Only a few kinds of bond are examined in naming a mode's motion, so it may also stretch others.", "Scattering by magnons is left out.", "The remaining notes are on the crystal's structure and ground state.", "In our tests on oxides of divalent Mn or Ni, the gap in r²SCAN with a U was mostly too narrow, by up to 1.8 eV.", "r²SCAN+U can choose the wrong magnetic order, or give one to a crystal that really has none."], "caution": "Some of these results are doubtful; see the notes after them.", "values": {"lines_allowed_by_symmetry": 30, "strongest_line_cm-1": null, "strongest_line_percent_of_area": null, "strongest_line_efficiency_1e-9_per_cm_per_sr": null, "total_efficiency_1e-9_per_cm_per_sr": null, "lines": [{"frequency_cm-1": 76, "symmetry": "Bg", "area_percent_of_strongest": null, "kinetic_energy_and_motion": "Sr 81%"}, {"frequency_cm-1": 132, "symmetry": "Ag", "area_percent_of_strongest": null, "kinetic_energy_and_motion": "Sr 79%"}, {"frequency_cm-1": 139, "symmetry": "Bg", "area_percent_of_strongest": null, "kinetic_energy_and_motion": "Sr 69%, O 25%"}, {"frequency_cm-1": 160, "symmetry": "Bg", "area_percent_of_strongest": null, "kinetic_energy_and_motion": "O 42%, Sr 23%, Ni 22%"}, {"frequency_cm-1": 162, "symmetry": "Ag", "area_percent_of_strongest": null, "kinetic_energy_and_motion": "O 57%, Si 43%"}, {"frequency_cm-1": 179, "symmetry": "Bg", "area_percent_of_strongest": null, "kinetic_energy_and_motion": "Ni 62%, O 17%"}, {"frequency_cm-1": 197, "symmetry": "Ag", "area_percent_of_strongest": null, "kinetic_energy_and_motion": "Ni 88%"}, {"frequency_cm-1": 236, "symmetry": "Ag", "area_percent_of_strongest": null, "kinetic_energy_and_motion": "O 78%, Si 20%"}, {"frequency_cm-1": 241, "symmetry": "Bg", "area_percent_of_strongest": null, "kinetic_energy_and_motion": "Ni 72%, O 19%"}, {"frequency_cm-1": 267, "symmetry": "Ag", "area_percent_of_strongest": null, "kinetic_energy_and_motion": "O 67%, Si 16%"}, {"frequency_cm-1": 275, "symmetry": "Bg", "area_percent_of_strongest": null, "kinetic_energy_and_motion": "O 57%, Ni 23%"}, {"frequency_cm-1": 305, "symmetry": "Ag", "area_percent_of_strongest": null, "kinetic_energy_and_motion": "O 90%"}, {"frequency_cm-1": 332, "symmetry": "Bg", "area_percent_of_strongest": null, "kinetic_energy_and_motion": "O 84%"}, {"frequency_cm-1": 337, "symmetry": "Bg", "area_percent_of_strongest": null, "kinetic_energy_and_motion": "O 85%"}, {"frequency_cm-1": 356, "symmetry": "Ag", "area_percent_of_strongest": null, "kinetic_energy_and_motion": "O 78%, Si 18%"}, {"frequency_cm-1": 373, "symmetry": "Bg", "area_percent_of_strongest": null, "kinetic_energy_and_motion": "O 81%"}, {"frequency_cm-1": 381, "symmetry": "Ag", "area_percent_of_strongest": null, "kinetic_energy_and_motion": "O 90%"}, {"frequency_cm-1": 440, "symmetry": "Bg", "area_percent_of_strongest": null, "kinetic_energy_and_motion": "O 67%, Si 29%"}, {"frequency_cm-1": 494, "symmetry": "Ag", "area_percent_of_strongest": null, "kinetic_energy_and_motion": "O 77%, Si 23%"}, {"frequency_cm-1": 512, "symmetry": "Ag", "area_percent_of_strongest": null, "kinetic_energy_and_motion": "O 70%, Si 30%"}, {"frequency_cm-1": 515, "symmetry": "Bg", "area_percent_of_strongest": null, "kinetic_energy_and_motion": "O 98%"}, {"frequency_cm-1": 534, "symmetry": "Bg", "area_percent_of_strongest": null, "kinetic_energy_and_motion": "O 75%, Si 23%"}, {"frequency_cm-1": 658, "symmetry": "Ag", "area_percent_of_strongest": null, "kinetic_energy_and_motion": "O 70%, Si 30%"}, {"frequency_cm-1": 700, "symmetry": "Bg", "area_percent_of_strongest": null, "kinetic_energy_and_motion": "Si 80%, O 20%; stretches Si–O"}, {"frequency_cm-1": 856, "symmetry": "Ag", "area_percent_of_strongest": null, "kinetic_energy_and_motion": "O 80%, Si 20%; stretches Si–O"}, {"frequency_cm-1": 893, "symmetry": "Bg", "area_percent_of_strongest": null, "kinetic_energy_and_motion": "O 82%, Si 18%; stretches Si–O"}, {"frequency_cm-1": 967, "symmetry": "Bg", "area_percent_of_strongest": null, "kinetic_energy_and_motion": "O 85%; stretches Si–O"}, {"frequency_cm-1": 995, "symmetry": "Ag", "area_percent_of_strongest": null, "kinetic_energy_and_motion": "O 69%, Si 31%; stretches Si–O"}, {"frequency_cm-1": 1019, "symmetry": "Bg", "area_percent_of_strongest": null, "kinetic_energy_and_motion": "O 54%, Si 45%; stretches Si–O"}, {"frequency_cm-1": 1025, "symmetry": "Ag", "area_percent_of_strongest": null, "kinetic_energy_and_motion": "O 55%, Si 45%; stretches Si–O"}], "optical_modes_by_where_symmetry_allows_them": {"Raman": "14Ag + 16Bg", "infrared": "13Au + 14Bu"}, "mean_electronic_permittivity_in_PBEsol": null}, "structure": {"cell": {"a": 9.822, "b": 9.184, "c": 5.261, "beta": 104.9}, "sites": [["Sr", "4e", 0, 0.1992, 0.25], ["Ni", "4e", 0, 0.5921, 0.25], ["Si", "8f", 0.2166, 0.0909, 0.7892], ["O", "8f", 0.1145, 0.4215, 0.1361], ["O", "8f", 0.1463, 0.2461, 0.7085], ["O", "8f", 0.1531, 0.0151, 0.0226]], "relaxed_in": "r²SCAN+U (U = 2.4 eV on Ni)", "starting_structure": "a calculated one from the Open Quantum Materials Database"}, "ground_state": {"method": "r²SCAN+U", "program": "dft", "energy_above_hull_meV_per_atom": 0, "magnetic_order": "antiferromagnetic"}, "notes_on_the_results": {"notes": ["By the unsettled areas, the line of largest area, at 995 cm⁻¹ and of symmetry Ag, has an efficiency of 85.8 × 10⁻⁹ per cm and steradian, and 21% of the area of all the lines. Together, they have 412 × 10⁻⁹ per cm and steradian.", "In the vibration at 995 cm⁻¹, with the largest move of an atom taken as 0.1 Å, the first-order changes of length include −0.07 to +0.14 Å for Si–O (1.59 to 1.69 Å long, and changing most at 1.59), −0.09 to −0.03 Å for Ni–O (2.06 to 2.12 Å long, and changing most at 2.12) and −0.02 to +0.01 Å for Sr–O (2.48 to 2.73 Å long, and changing most at 2.48).", "For the three strongest lines by the unsettled areas, the sites with at least 15% of the kinetic energy are: O2 (47%), Si (31%) and O1 (19%) in the Ag line at 995 cm⁻¹; O1 (59%) and O2 (22%) in the Ag line at 381 cm⁻¹; O2 (54%), O1 (21%) and O3 (15%) in the Ag line at 305 cm⁻¹. An element's sites are numbered in the structure's order.", "With a least direct gap of only 1.54 eV in PBEsol, the Raman strengths are rough, and in our test a gap of 1.2 eV gave ZnO the wrong strongest line. They grow fast as a gap narrows, so any error in the gap shows in them, and a laser of 2.33 eV that is near the real gap, or above it, gives other strengths, by resonance.", "A separate calculation of its harmonic spectrum, by frozen waves, found no imaginary mode at its own wavevectors."]}, "run_times": {"this_property": ["r²SCAN+U finite-difference Γ-point phonons with their ground state (40 atoms, 24 k-points, spin-polarised): 10 min on 16 vCPUs (Intel Xeon).", "PBEsol single point, 2 runs (40 atoms, spin-polarised): 11 s (24 k-points) and 29 s (84 k-points) on 16 vCPUs (Intel Xeon).", "PBEsol DFPT Raman tensors and χ⁽²⁾ with their ground state (40 atoms, 45 k-points, 96-point k-mesh for the field's response in a reduced basis, spin-polarised): 55 min on 32 vCPUs (Intel Xeon).", "PBEsol single point with band energies, 2 runs (40 atoms, 84 k-points, spin-polarised): 16 s (bands at 27 k-points) and 75 s (bands at 82 k-points) on 16 vCPUs.", "Together these used 33 vCPU-hours."]}}